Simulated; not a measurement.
{"material": "amorphous Sn₇₅Zn₂₅ oxide", "family": "amorphous oxide semiconductors", "design": {"base": "Sn", "second": "Zn", "second_percent": 25, "third": null, "third_percent": 0, "fourth": null, "fourth_percent": 0}, "nominal_atomic_percent": {"O": 63.64, "Sn": 27.27, "Zn": 9.09}, "method": "One cell of this glass, which learned potentials quenched from the melt and DFT then relaxed. One cell's values scatter about the glass's. Springs kept the hot anions from pairing. So fast a quench leaves more disorder than a real glass has, and the composition may really crystallise or unmix. VASP then calculated the cells in r²SCAN+rVV10 at one k-point, without spin. A cell counts as relaxed if no force is over 0.15 eV/Å. A learned potential proposes how the ions follow a strain or a field, and directions in which it slides are pinned. That can leave one cell's modulus a fifth too high. The moduli are Voigt's averages, an upper bound. Neighbours are counted within 1.32 times the cation's usual distance to its three nearest anions, and their means are over the cations. The mean bond length averages each kind of bond's median. The formation energy is from the elements' crystals and molecules, whose runs had their own cutoff and k-meshes, with no correction. The electrons' responses are plain r²SCAN's. ε∞ is from our DFT code, by perturbation theory on a 3×3×3 mesh, with the cells as VASP had relaxed them. The ions' part of κ is VASP's, with Born charges from a finite field at one k-point. The spectrum is VASP's, of independent electrons on a 3×3×3 mesh, with the empty bands raised by HSE06's shift. Tauc's line is fitted where α is 30,000 to 200,000 per cm, and no gap is given where it ends well below the cells' lowest transitions. The index is at 633 nm, from our DFT code's ε∞, with that spectrum's dispersion.", "check_against_measurements": {"summary": "Against measurements on dense films and bulk glasses of oxides and oxynitrides, this method's mean error, and its root-mean-square error in a change, were: density 1% low and 5% (45 cases); Young's modulus 18% low and 21% (29 cases); index 1% high and 3% (34 cases); dielectric constant κ 3% low and 37% (76 cases); Tauc gap 13% low and 23% (31 cases, and 1 with no value). Over amorphous materials of all sorts, they were 1% high and 2% for 50 bond lengths, and 1% high and 13% for 53 coordination numbers. No formation energy or thermal conductivity was compared. Those cases had ε∞ from VASP's finite field at one k-point, so the index and κ with our DFT code's ε∞ haven't been compared with measurements.", "properties": {"density": {"bar": "met", "least_change_taken_as_resolved": "12%"}, "Young's modulus": {"bar": "missed, with an error in a change of 21% (23% among films), against a bar of 11% and 64% for predicting no change", "least_change_taken_as_resolved": "26%"}, "refractive index": {"bar": "missed, with an error in a change of 4.1% among films, against a bar of 3.5% and 19% for predicting no change", "least_change_taken_as_resolved": "7%"}, "dielectric constant κ": {"bar": "missed, with an error in a change of 37% (45% among films), against a bar of 15% and 90% for predicting no change", "least_change_taken_as_resolved": "57%"}, "mean bond length": {"bar": "missed, with an error in a change of 2.7% among films, against a bar of 2% and 22% for predicting no change", "least_change_taken_as_resolved": "4%"}, "mean coordination number": {"bar": "missed, with an error in a change of 13% (15% among films), against a bar of 10% and 69% for predicting no change", "least_change_taken_as_resolved": "17%"}}}, "atoms_in_the_cell": {"O": 63, "Sn": 27, "Zn": 9}, "density_g_per_cm3": 6.604, "youngs_modulus_gpa": 139.647, "mean_coordination": 5.694, "mean_bond_length_angstrom": 2.065, "formation_energy_ev_per_atom": -1.733, "static_dielectric_constant": 17.122, "refractive_index": 2.182, "bulk_modulus_gpa": 134.537, "shear_modulus_gpa": 52.617, "electronic_dielectric_constant": 4.462, "hse06_gap_between_levels_at_gamma_ev": 2.015, "failures": [], "structure_from_the_learned_potential": {"cubic_cell_side_angstrom": 10.656, "positions_angstrom": {"O": [[7.448, 4.336, 6.779], [0.341, 5.57, 1.017], [0.851, 3.933, 3.154], [9.072, 10.613, 9.564], [6.467, 4.159, 3.668], [7.596, 1.349, 7.249], [6.663, 9.815, 3.901], [8.296, 3.062, 9.725], [1.848, 4.674, 6.191], [0.798, 8.257, 1.141], [1.594, 0.294, 8.993], [6.509, 5.029, 9.309], [2.287, 3.045, 8.709], [4.107, 6.441, 5.648], [5.938, 8.989, 9.264], [9.089, 5.881, 9.803], [4.399, 0.117, 8.068], [3.259, 9.02, 0.195], [2.858, 0.618, 3.366], [8.383, 7.801, 8.319], [9.606, 4.312, 4.865], [3.544, 8.818, 2.827], [7.153, 6.74, 4.836], [0.806, 10.054, 6.402], [6.724, 9.519, 6.772], [3.908, 5.514, 8.318], [8.93, 9.472, 5.756], [3.592, 3.842, 2.978], [3.129, 8.262, 7.893], [2.993, 6.303, 0.616], [4.025, 9.317, 5.5], [1.417, 6.136, 8.764], [10.643, 0.843, 3.406], [5.633, 9.388, 1.343], [8.114, 1.853, 4.359], [3.61, 1.177, 0.336], [5.372, 1.257, 2.667], [10.212, 4.37, 7.726], [10.376, 6.767, 3.641], [5.208, 3.013, 8.33], [0.533, 2.348, 5.374], [8.858, 3.113, 2.075], [0.323, 8.416, 8.701], [8.431, 5.661, 1.635], [1.392, 7.24, 5.687], [6.058, 7.006, 7.487], [0.915, 0.489, 0.921], [1.27, 9.301, 3.944], [2.659, 1.462, 6.367], [9.649, 6.922, 6.265], [10.62, 2.682, 0.027], [8.272, 8.213, 0.592], [6.277, 1.022, 10.034], [5.07, 6.423, 2.89], [2.397, 6.059, 3.592], [9.166, 8.773, 2.975], [5.512, 1.021, 5.369], [8.017, 0.724, 1.646], [2.632, 3.561, 0.551], [4.723, 3.823, 5.969], [10.266, 1.738, 7.758], [5.886, 6.671, 0.489], [6.023, 3.461, 1.197]], "Sn": [[4.773, 10.359, 10.304], [4.547, 1.892, 6.847], [7.237, 7.042, 9.788], [0.714, 5.372, 4.653], [7.731, 7.737, 6.381], [7.544, 9.505, 2.041], [4.383, 7.608, 1.373], [4.684, 10.416, 3.869], [9.489, 4.303, 0.459], [7.036, 2.347, 2.66], [1.825, 9.779, 1.996], [4.548, 5.009, 4.25], [10.385, 8.401, 4.846], [2.629, 6.416, 7.095], [5.625, 4.965, 7.476], [1.792, 1.85, 10.314], [10.501, 10.338, 8.26], [10.142, 6.567, 8.232], [8.683, 3.037, 7.715], [4.967, 8.795, 7.362], [1.098, 3.04, 7.152], [7.47, 0.306, 5.48], [9.786, 7.22, 1.719], [1.402, 0.618, 4.815], [2.128, 4.95, 1.926], [10.0, 2.678, 3.721], [6.317, 3.046, 9.97]], "Zn": [[2.993, 7.816, 4.499], [2.791, 4.807, 9.685], [4.047, 2.416, 1.816], [9.612, 1.005, 0.557], [6.548, 5.453, 2.001], [7.336, 10.578, 8.759], [7.841, 4.987, 4.878], [2.542, 10.186, 7.466], [1.744, 7.842, 10.047]]}}, "structure_relaxed_by_dft": {"cubic_cell_side_angstrom": 10.648, "positions_angstrom": {"O": [[7.429, 4.375, 6.757], [0.35, 5.565, 1.014], [0.82, 3.937, 3.126], [9.062, 10.602, 9.539], [6.451, 4.142, 3.693], [7.535, 1.385, 7.246], [6.675, 9.797, 3.92], [8.272, 3.071, 9.707], [1.825, 4.689, 6.2], [0.796, 8.251, 1.117], [1.544, 0.298, 8.967], [6.513, 5.05, 9.288], [2.291, 3.021, 8.672], [4.085, 6.408, 5.638], [5.93, 8.951, 9.271], [9.096, 5.881, 9.819], [4.404, 0.113, 8.088], [3.253, 9.012, 0.219], [2.888, 0.651, 3.338], [8.347, 7.754, 8.305], [9.592, 4.302, 4.888], [3.572, 8.814, 2.839], [7.224, 6.808, 4.74], [0.799, 10.037, 6.358], [6.724, 9.529, 6.781], [3.9, 5.521, 8.319], [8.942, 9.499, 5.783], [3.578, 3.815, 2.971], [3.122, 8.26, 7.905], [3.004, 6.291, 0.632], [4.028, 9.302, 5.509], [1.413, 6.131, 8.77], [10.602, 0.817, 3.447], [5.651, 9.364, 1.351], [8.105, 1.857, 4.358], [3.597, 1.155, 0.34], [5.385, 1.225, 2.656], [10.191, 4.379, 7.741], [10.383, 6.78, 3.647], [5.19, 3.025, 8.342], [0.62, 2.387, 5.329], [8.858, 3.108, 2.076], [0.305, 8.41, 8.667], [8.437, 5.66, 1.661], [1.4, 7.256, 5.684], [6.028, 7.006, 7.373], [0.918, 0.52, 0.956], [1.299, 9.304, 3.915], [2.68, 1.402, 6.356], [9.647, 6.932, 6.259], [10.601, 2.68, 10.621], [8.282, 8.205, 0.613], [6.271, 1.029, 10.034], [5.06, 6.406, 2.915], [2.392, 6.043, 3.585], [9.197, 8.793, 2.989], [5.503, 1.016, 5.363], [8.017, 0.722, 1.645], [2.608, 3.543, 0.538], [4.702, 3.803, 5.973], [10.212, 1.731, 7.663], [5.891, 6.652, 0.512], [6.054, 3.487, 1.214]], "Sn": [[4.79, 10.343, 10.317], [4.548, 1.884, 6.858], [7.255, 7.032, 9.823], [0.707, 5.365, 4.641], [7.722, 7.744, 6.354], [7.561, 9.497, 2.065], [4.394, 7.587, 1.391], [4.697, 10.389, 3.881], [9.489, 4.296, 0.47], [7.025, 2.351, 2.656], [1.849, 9.754, 1.961], [4.525, 4.978, 4.25], [10.408, 8.424, 4.86], [2.617, 6.422, 7.094], [5.608, 4.974, 7.468], [1.786, 1.842, 10.291], [10.458, 10.321, 8.198], [10.127, 6.56, 8.226], [8.647, 3.06, 7.697], [4.966, 8.792, 7.371], [1.07, 3.048, 7.144], [7.467, 0.32, 5.489], [9.795, 7.214, 1.731], [1.431, 0.624, 4.794], [2.126, 4.932, 1.916], [9.989, 2.668, 3.73], [6.298, 3.058, 9.981]], "Zn": [[3.005, 7.799, 4.492], [2.787, 4.796, 9.679], [3.926, 2.287, 1.921], [9.605, 0.998, 0.54], [6.554, 5.444, 2.028], [7.323, 10.581, 8.746], [7.838, 5.017, 4.847], [2.536, 10.177, 7.453], [1.752, 7.839, 10.013]]}}, "run_times": ["r²SCAN response to a field in our DFT code, 4 runs (99 atoms): 29 to 31 s each on one H100."]}